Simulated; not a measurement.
{"material": "VIr on AlGaN₂(10-10)", "family": "contacts to nitride semiconductors", "design": {"semiconductor": "AlGaN2", "face": "(10-10)", "contact": "VIr"}, "name": "VIr on AlGaN₂(10-10)", "semiconductor": "AlGaN2", "semiconductor_face": "(10-10)", "contact": "VIr", "contact_structure": "relaxed from COD 2310206", "contact_space_group": "Cmmm", "spin": "none, so any magnetic order is left out", "terminating_element": null, "segregated_element": null, "method": "Periodic cells of alternating semiconductor and contact, each with two interfaces and its own orientation of the contact, which takes the strain. The learned potential PET-MAD chose each cell's endings and arrangement. Our DFT code then relaxed all but the semiconductor's middle in r²SCAN (PAW, 480 eV). A barrier joins r²SCAN's Fermi level to the bulk's HSE06 band edges through the electrostatic potential in that middle, with spin–orbit coupling in the valence edge. It is the named face's, and the interface energy is the mean of that face's and the opposite one's. The interface energy is against the bulk semiconductor and the strained contact, whose strain energy is the learned potential's, at the chemical potentials given, which are in the middle of any range that is left free, and against the pure element for any added atoms. That with no reservoir has each cell at the potentials that favour it least, of those that the two crystals allow with the difference between the two mixed elements held as given. A relaxation has settled once its forces are under 0.12 eV/Å and the next step promises under 0.03 eV, or once they are under 0.35 eV/Å and two steps have gained under 0.03 eV.", "check_against_measurements": {"summary": "This method failed its comparison with measurements on such contacts. Against published electron barriers of 13 contacts on GaN and AlN, it was 1.16 eV off (root mean square), though studies of n-type and p-type layers differ by more than that among themselves. Within one study, the difference between two contacts was 1.00 eV off, which is worse than the 0.42 eV of predicting none. AlGaN₂, BN, most compounds and interface energies are unchecked. That comparison came before the search was made to favour stoichiometric faces, and a rerun of most of its cases was still worse than predicting none. The calculated gaps of GaN and AlN are 3.15 and 5.61 eV, against a measured 3.43 (Liu et al., MRS Proceedings) and 6.02 (Physical Review B 82, 075208, 2010). So these values are this method's, and aren't known to be a real contact's.", "properties": {}}, "notes": ["this face is nonpolar, but the ordered crystal's two sides differ, so the barrier is one side's, and is rough, as the potential's slope in the semiconductor's middle is followed in a straight line to the face", "every interface is clean and at 0 K; the search lets the outer 3 to 4 Å of each crystal mix, which for a reactive metal can take up most or all of the contact, as that may be only 11 Å thick", "the search is short and can miss the lowest arrangement, and the barriers have no image lowering or band bending", "the k-mesh is shifted to leave out the zone's centre, so states at a band's very edge aren't sampled; a negative barrier means that the Fermi level lies in the band, and its size is rough", "VASP supplied the band edges' small steps from the k-mesh to the true extrema, and the spin–orbit shift", "the two mixed elements' chemical potentials differ as the energies of formation of AlN and GaN do, or as nearly as the contact allows", "in choosing the cells, any more or less N than a stoichiometric face has was priced at whichever end of the semiconductor's range of chemical potentials favours it least", "AlGaN₂ is an ordered crystal, which stands for the alloy with equal parts"], "electron_barrier_eV": 1.83, "hole_barrier_eV": 2.35, "hse06_band_gap_eV": 4.18, "interface_energy_J_per_m2": 1.88, "interface_energy_with_no_reservoir_J_per_m2": 1.93, "values_are": "means over the cells", "cells_without_a_result": 0, "barrier_standard_error_eV": 0.19, "barrier_standard_error_is": "from the 0.27 eV by which such a contact's cells usually scatter", "chemical_potentials_against_the_elements_eV": {"Al": -2.6, "Ga": -0.65, "N": -0.65, "V": -0.61, "Ir": -0.61}, "cells": [{"contact_face": "(110)", "contact_strains_percent": [2.6, -5.8], "area_angstrom2": 48.1, "formula": "Al27Ga30Ir23N57V23", "electron_barrier_eV": 1.86, "hole_barrier_eV": 2.32, "interface_energy_J_per_m2": 1.85, "rough_electron_barrier_at_the_opposite_face_eV": 1.52, "k_mesh": [6, 4, 1], "largest_force_eV_per_angstrom": 0.089, "relaxation_settled": true, "thickest_mixed_layer_angstrom": 0.0, "contact_atoms": 46, "contact_atoms_over_3.6_angstrom_from_the_semiconductors": 30, "structure_from_the_learned_potential": {"lattice_angstrom": [[0.0, 5.098, 0.0], [-9.436, 0.0, 0.0], [1.776, 2.141, 39.718]], "species": ["V", "V", "V", "V", "Ir", "Ir", "Ir", "Ir", "Ir", "Ir", "Ir", "V", "V", "V", "Ga", "N", "N", "N", "Ga", "Ga", "N", "Al", "Al", "N", "Al", "N", "N", "Ga", "Ga", "N", "N", "Ga", "N", "N", "Al", "Al", "Al", "N", "N", "N", "N", "Ga", "Ga", "Ga", "Al", "N", "Al", "N", "Al", "N", "Ga", "N", "Ga", "N", "Ga", "N", "Al", "N", "Al", "N", "Al", "N", "Ga", "N", "Ga", "N", "Ga", "N", "Al", "N", "Al", "N", "Al", "N", "Ga", "N", "Ga", "N", "Ga", "N", "Al", "N", "Al", "N", "Al", "N", "Ga", "N", "Ga", "N", "Ga", "N", "Al", "N", "Al", "N", "Al", "N", "Ga", "N", "Ga", "N", "Ga", "N", "Al", "Al", "Al", "N", "N", "N", "N", "N", "Ga", "Ga", "N", "Ga", "Al", "Al", "N", "N", "Al", "N", "N", "N", "N", "Ga", "Ga", "Ga", "V", "V", "V", "V", "Ir", "Ir", "Ir", "Ir", "Ir", "Ir", "Ir", "Ir", "V", "V", "V", "V", "V", "V", "V", "V", "Ir", "Ir", "Ir", "Ir", "Ir", "Ir", "Ir", "Ir", "V", "V", "V", "V"], "cartesian_positions_angstrom": [[-4.81, 1.563, -17.214], [-7.772, 4.892, -17.158], [-0.525, 3.854, -17.161], [-2.587, 2.635, -17.236], [-5.375, 4.259, -17.013], [-7.218, 2.184, -16.988], [-2.824, 5.115, -16.458], [-0.386, 1.295, -16.431], [-4.287, 2.963, -15.112], [-8.315, 3.344, -15.028], [-1.61, 3.195, -14.859], [-7.957, 0.454, -14.308], [-4.625, 0.597, -14.272], [-1.553, 0.363, -14.142], [-6.311, 2.797, -13.513], [-6.274, 0.598, -13.325], [-3.162, 0.549, -13.076], [0.025, 0.566, -13.071], [-3.111, 2.586, -13.025], [-0.048, 2.576, -13.05], [-6.291, 3.21, -11.529], [-6.288, 5.107, -11.438], [-9.427, 5.076, -11.272], [-0.01, 3.196, -11.27], [-3.15, 5.077, -11.268], [-3.14, 3.197, -11.256], [-7.828, 0.573, -10.47], [-4.777, 2.537, -10.47], [-7.812, 2.539, -10.477], [-4.751, 0.572, -10.466], [-1.571, 0.563, -10.406], [-1.568, 2.516, -10.356], [-7.846, 3.204, -8.665], [-4.737, 3.204, -8.66], [-7.844, 5.1, -8.626], [-4.736, 5.099, -8.623], [-1.571, 5.093, -8.576], [-1.573, 3.206, -8.586], [-3.161, 0.577, -7.725], [-9.42, 0.577, -7.725], [-6.291, 0.581, -7.719], [-3.166, 2.542, -7.71], [-6.293, 2.544, -7.712], [-9.415, 2.542, -7.711], [-6.29, 0.009, -5.892], [-6.291, 3.212, -5.911], [-3.149, 0.008, -5.892], [-3.151, 3.211, -5.909], [-9.431, 0.008, -5.892], [-9.432, 3.212, -5.91], [-7.864, 2.55, -4.994], [-7.864, 0.584, -4.994], [-4.718, 2.55, -4.994], [-4.718, 0.584, -4.994], [-1.573, 2.55, -4.994], [-1.573, 0.584, -4.994], [-4.718, 0.012, -3.178], [-4.718, 3.217, -3.178], [-1.573, 0.012, -3.178], [-1.573, 3.217, -3.178], [-7.864, 0.012, -3.178], [-7.864, 3.217, -3.178], [-6.291, 2.55, -2.27], [-6.291, 0.584, -2.27], [-3.145, 2.55, -2.27], [-3.145, 0.584, -2.27], [-9.436, 2.55, -2.27], [-9.436, 0.584, -2.27], [-3.145, 0.012, -0.454], [-3.145, 3.217, -0.454], [-9.436, 0.012, -0.454], [-9.436, 3.217, -0.454], [-6.291, 0.012, -0.454], [-6.291, 3.217, -0.454], [-4.718, 2.55, 0.454], [-4.718, 0.584, 0.454], [-1.573, 2.55, 0.454], [-1.573, 0.584, 0.454], [-7.864, 2.55, 0.454], [-7.864, 0.584, 0.454], [-1.573, 0.012, 2.27], [-1.573, 3.217, 2.27], [-7.864, 0.012, 2.27], [-7.864, 3.217, 2.27], [-4.718, 0.012, 2.27], [-4.718, 3.217, 2.27], [-3.145, 2.55, 3.178], [-3.145, 0.584, 3.178], [-9.436, 2.55, 3.178], [-9.436, 0.584, 3.178], [-6.291, 2.55, 3.178], [-6.291, 0.584, 3.178], [-9.436, 0.012, 4.994], [-9.436, 3.217, 4.994], [-6.291, 0.012, 4.994], [-6.291, 3.217, 4.994], [-3.145, 0.012, 4.994], [-3.145, 3.217, 4.994], [-1.576, 2.551, 5.899], [-1.577, 0.585, 5.909], [-7.863, 2.552, 5.889], [-7.862, 0.591, 5.891], [-4.715, 2.556, 5.901], [-4.715, 0.59, 5.911], [-7.857, 5.11, 7.681], [-1.585, 5.099, 7.711], [-4.708, 5.118, 7.717], [-7.867, 3.218, 7.716], [-4.707, 3.223, 7.735], [-1.584, 3.205, 7.735], [-9.43, 0.572, 8.585], [-6.295, 0.609, 8.6], [-6.291, 2.57, 8.611], [-0.0, 2.532, 8.606], [-3.144, 0.578, 8.668], [-3.149, 2.544, 8.656], [-9.414, 5.058, 10.347], [-6.306, 5.162, 10.39], [-6.307, 3.287, 10.419], [-0.007, 3.173, 10.443], [-3.133, 5.106, 10.488], [-3.12, 3.209, 10.513], [-4.771, 0.717, 11.3], [-1.502, 0.451, 11.305], [-7.876, 0.635, 11.268], [-4.749, 2.789, 11.431], [-7.85, 2.664, 11.427], [-1.529, 2.43, 11.453], [-1.023, 4.679, 13.051], [-5.14, 0.95, 13.125], [-7.967, 0.512, 13.153], [-3.146, 2.913, 13.778], [-8.094, 3.288, 13.817], [-5.522, 3.811, 13.968], [-0.884, 1.91, 13.954], [-3.123, 0.303, 14.147], [-6.764, 1.3, 15.382], [-9.147, 5.115, 15.574], [-4.303, 2.254, 15.912], [-1.952, 3.627, 15.92], [-6.916, 3.804, 16.194], [-9.0, 2.554, 16.184], [-4.695, 4.868, 16.212], [-1.968, 1.087, 16.258], [-5.807, 2.057, 17.958], [-3.377, 3.507, 18.01], [-7.972, 0.812, 17.821], [-0.784, 4.776, 17.929], [-5.736, 4.624, 18.535], [-3.412, 0.947, 18.408], [-8.053, 3.341, 18.521], [-1.024, 2.222, 18.402], [-4.52, 2.806, 20.362], [-2.146, 4.135, 20.17], [-6.884, 1.484, 20.26], [-9.235, 5.392, 20.196], [-7.054, 4.024, 20.847], [-4.504, 5.361, 20.622], [-9.29, 2.808, 20.889], [-2.04, 1.596, 20.739]]}, "structure_relaxed_in_r2scan": {"lattice_angstrom": [[0.0, 5.098, 0.0], [-9.436, 0.0, 0.0], [1.841, 2.161, 39.693]], "species": ["V", "V", "V", "V", "Ir", "Ir", "Ir", "Ir", "Ir", "Ir", "Ir", "V", "V", "V", "Ga", "N", "N", "N", "Ga", "Ga", "N", "Al", "Al", "N", "Al", "N", "N", "Ga", "Ga", "N", "N", "Ga", "N", "N", "Al", "Al", "Al", "N", "N", "N", "N", "Ga", "Ga", "Ga", "Al", "N", "Al", "N", "Al", "N", "Ga", "N", "Ga", "N", "Ga", "N", "Al", "N", "Al", "N", "Al", "N", "Ga", "N", "Ga", "N", "Ga", "N", "Al", "N", "Al", "N", "Al", "N", "Ga", "N", "Ga", "N", "Ga", "N", "Al", "N", "Al", "N", "Al", "N", "Ga", "N", "Ga", "N", "Ga", "N", "Al", "N", "Al", "N", "Al", "N", "Ga", "N", "Ga", "N", "Ga", "N", "Al", "Al", "Al", "N", "N", "N", "N", "N", "Ga", "Ga", "N", "Ga", "Al", "Al", "N", "N", "Al", "N", "N", "N", "N", "Ga", "Ga", "Ga", "V", "V", "V", "V", "Ir", "Ir", "Ir", "Ir", "Ir", "Ir", "Ir", "Ir", "V", "V", "V", "V", "V", "V", "V", "V", "Ir", "Ir", "Ir", "Ir", "Ir", "Ir", "Ir", "Ir", "V", "V", "V", "V"], "cartesian_positions_angstrom": [[-4.874, 1.489, -17.108], [-7.71, 4.957, -17.118], [-0.52, 3.862, -17.122], [-2.584, 2.616, -17.214], [-5.374, 4.212, -17.031], [-7.287, 2.217, -17.005], [-2.832, 5.11, -16.477], [-0.397, 1.301, -16.371], [-4.278, 3.002, -15.129], [-8.323, 3.403, -15.049], [-1.618, 3.282, -14.848], [-7.97, 0.488, -14.262], [-4.598, 0.559, -14.234], [-1.519, 0.415, -14.146], [-6.309, 2.792, -13.55], [-6.266, 0.613, -13.305], [-3.156, 0.58, -13.044], [0.024, 0.632, -13.025], [-3.112, 2.609, -13.047], [-0.049, 2.636, -13.071], [-6.288, 3.217, -11.519], [-6.285, 5.111, -11.45], [-9.426, 5.095, -11.26], [-0.007, 3.22, -11.259], [-3.15, 5.084, -11.266], [-3.142, 3.208, -11.253], [-7.822, 0.588, -10.453], [-4.778, 2.545, -10.486], [-7.808, 2.551, -10.495], [-4.75, 0.583, -10.452], [-1.573, 0.579, -10.388], [-1.569, 2.53, -10.372], [-7.845, 3.208, -8.654], [-4.736, 3.207, -8.651], [-7.842, 5.106, -8.635], [-4.737, 5.104, -8.634], [-1.572, 5.099, -8.584], [-1.573, 3.21, -8.578], [-3.161, 0.581, -7.715], [-9.419, 0.582, -7.717], [-6.29, 0.586, -7.71], [-3.166, 2.545, -7.719], [-6.292, 2.547, -7.718], [-9.414, 2.546, -7.72], [-6.291, 0.009, -5.899], [-6.291, 3.212, -5.903], [-3.15, 0.008, -5.899], [-3.15, 3.211, -5.903], [-9.431, 0.008, -5.9], [-9.431, 3.211, -5.903], [-7.864, 2.55, -4.994], [-7.864, 0.584, -4.994], [-4.718, 2.55, -4.994], [-4.718, 0.584, -4.994], [-1.573, 2.55, -4.994], [-1.573, 0.584, -4.994], [-4.718, 0.012, -3.178], [-4.718, 3.217, -3.178], [-1.573, 0.012, -3.178], [-1.573, 3.217, -3.178], [-7.864, 0.012, -3.178], [-7.864, 3.217, -3.178], [-6.291, 2.55, -2.27], [-6.291, 0.584, -2.27], [-3.145, 2.55, -2.27], [-3.145, 0.584, -2.27], [-9.436, 2.55, -2.27], [-9.436, 0.584, -2.27], [-3.145, 0.012, -0.454], [-3.145, 3.217, -0.454], [-9.436, 0.012, -0.454], [-9.436, 3.217, -0.454], [-6.291, 0.012, -0.454], [-6.291, 3.217, -0.454], [-4.718, 2.55, 0.454], [-4.718, 0.584, 0.454], [-1.573, 2.55, 0.454], [-1.573, 0.584, 0.454], [-7.864, 2.55, 0.454], [-7.864, 0.584, 0.454], [-1.573, 0.012, 2.27], [-1.573, 3.217, 2.27], [-7.864, 0.012, 2.27], [-7.864, 3.217, 2.27], [-4.718, 0.012, 2.27], [-4.718, 3.217, 2.27], [-3.145, 2.55, 3.178], [-3.145, 0.584, 3.178], [-9.436, 2.55, 3.178], [-9.436, 0.584, 3.178], [-6.291, 2.55, 3.178], [-6.291, 0.584, 3.178], [-9.436, 0.012, 4.994], [-9.436, 3.217, 4.994], [-6.291, 0.012, 4.994], [-6.291, 3.217, 4.994], [-3.145, 0.012, 4.994], [-3.145, 3.217, 4.994], [-1.578, 2.548, 5.909], [-1.577, 0.584, 5.9], [-7.863, 2.55, 5.897], [-7.862, 0.591, 5.881], [-4.716, 2.553, 5.911], [-4.715, 0.589, 5.902], [-7.86, 5.108, 7.685], [-1.59, 5.097, 7.718], [-4.712, 5.114, 7.722], [-7.869, 3.216, 7.705], [-4.712, 3.219, 7.729], [-1.594, 3.202, 7.728], [-9.432, 0.576, 8.57], [-6.297, 0.608, 8.588], [-6.296, 2.567, 8.627], [-0.005, 2.532, 8.612], [-3.149, 0.578, 8.656], [-3.158, 2.542, 8.676], [-9.414, 5.068, 10.35], [-6.313, 5.16, 10.395], [-6.317, 3.285, 10.413], [-0.02, 3.185, 10.412], [-3.146, 5.104, 10.496], [-3.148, 3.204, 10.509], [-4.778, 0.7, 11.292], [-1.509, 0.467, 11.281], [-7.873, 0.657, 11.254], [-4.78, 2.789, 11.473], [-7.878, 2.686, 11.432], [-1.529, 2.465, 11.466], [-1.053, 4.811, 13.059], [-5.135, 0.854, 13.134], [-7.96, 0.521, 13.132], [-3.123, 2.91, 13.759], [-8.142, 3.338, 13.802], [-5.499, 3.696, 14.015], [-0.889, 1.94, 13.956], [-3.159, 0.31, 14.191], [-6.763, 1.436, 15.339], [-9.098, 5.166, 15.61], [-4.267, 2.268, 15.947], [-1.937, 3.622, 15.9], [-6.928, 3.861, 16.191], [-9.017, 2.647, 16.197], [-4.749, 4.916, 16.253], [-1.918, 1.028, 16.312], [-5.743, 2.151, 17.97], [-3.325, 3.547, 18.019], [-7.894, 0.828, 17.797], [-0.765, 4.77, 17.956], [-5.726, 4.694, 18.548], [-3.38, 0.997, 18.423], [-8.006, 3.319, 18.522], [-0.995, 2.241, 18.398], [-4.475, 2.84, 20.386], [-2.091, 4.116, 20.231], [-6.827, 1.528, 20.325], [-9.174, 5.407, 20.186], [-7.006, 4.055, 20.801], [-4.437, 5.374, 20.582], [-9.252, 2.808, 20.912], [-1.973, 1.59, 20.692]]}}, {"contact_face": "(110)", "contact_strains_percent": [2.6, -5.8], "area_angstrom2": 48.1, "formula": "Al27Ga30Ir24N57V23", "electron_barrier_eV": 1.8, "hole_barrier_eV": 2.38, "interface_energy_J_per_m2": 1.92, "rough_electron_barrier_at_the_opposite_face_eV": 1.36, "k_mesh": [6, 4, 1], "largest_force_eV_per_angstrom": 0.09, "relaxation_settled": true, "thickest_mixed_layer_angstrom": 1.0, "contact_atoms": 47, "contact_atoms_over_3.6_angstrom_from_the_semiconductors": 27, "structure_from_the_learned_potential": {"lattice_angstrom": [[0.0, 5.098, 0.0], [-9.436, 0.0, 0.0], [-1.5, 2.113, 39.768]], "species": ["V", "V", "V", "V", "Ir", "Ir", "Ir", "Ir", "Ir", "Ir", "Ir", "Ir", "Ga", "V", "V", "V", "N", "N", "Ga", "N", "Ga", "N", "Al", "Al", "N", "N", "Al", "N", "Ga", "Ga", "N", "N", "Ga", "N", "N", "Al", "Al", "Al", "N", "N", "N", "N", "Ga", "Ga", "Ga", "Al", "N", "Al", "N", "Al", "N", "Ga", "N", "Ga", "N", "Ga", "N", "Al", "N", "Al", "N", "Al", "N", "Ga", "N", "Ga", "N", "Ga", "N", "Al", "N", "Al", "N", "Al", "N", "Ga", "N", "Ga", "N", "Ga", "N", "Al", "N", "Al", "N", "Al", "N", "Ga", "N", "Ga", "N", "Ga", "N", "Al", "N", "Al", "N", "Al", "N", "Ga", "N", "Ga", "N", "Ga", "N", "Al", "Al", "Al", "N", "N", "N", "N", "N", "Ga", "Ga", "N", "Ga", "Al", "Al", "N", "N", "Al", "N", "N", "N", "N", "Ga", "Ga", "Ga", "V", "V", "V", "V", "Ir", "Ir", "Ir", "Ir", "Ir", "Ir", "Ir", "Ir", "V", "V", "V", "V", "V", "V", "V", "V", "Ir", "Ir", "Ir", "Ir", "Ir", "Ir", "Ir", "Ir", "V", "V", "V", "V"], "cartesian_positions_angstrom": [[-1.683, 0.837, -17.319], [-8.701, 2.472, -17.277], [-4.278, 4.652, -17.223], [-6.534, 3.805, -17.21], [-3.906, 1.983, -17.04], [-1.66, 3.421, -17.038], [-8.777, 5.022, -16.715], [-6.468, 1.316, -16.439], [-2.872, 5.037, -15.113], [-4.958, 3.227, -15.023], [-0.775, 1.634, -14.999], [-7.774, 3.182, -14.908], [-0.707, 4.113, -14.735], [-5.124, 0.536, -14.401], [-7.855, 0.462, -14.186], [-3.054, 2.48, -13.549], [-3.463, 0.767, -13.221], [-9.293, 0.603, -13.036], [-6.255, 2.651, -13.048], [-6.363, 0.601, -13.002], [-9.118, 2.568, -12.948], [-3.128, 3.181, -11.666], [-3.184, 5.1, -11.478], [-0.004, 5.099, -11.262], [-6.288, 3.216, -11.253], [-9.412, 3.22, -11.237], [-6.306, 5.098, -11.24], [-1.632, 0.562, -10.505], [-1.622, 2.526, -10.507], [-4.657, 2.528, -10.488], [-4.686, 0.565, -10.457], [-7.875, 0.58, -10.367], [-7.837, 2.527, -10.318], [-1.596, 3.198, -8.696], [-4.69, 3.2, -8.679], [-1.599, 5.096, -8.641], [-4.7, 5.096, -8.62], [-7.868, 5.098, -8.554], [-7.858, 3.214, -8.559], [-0.031, 0.577, -7.725], [-3.144, 0.578, -7.724], [-6.271, 0.578, -7.716], [-3.141, 2.54, -7.719], [-0.029, 2.542, -7.713], [-6.26, 2.542, -7.703], [-6.284, 0.007, -5.885], [-6.283, 3.213, -5.906], [-3.144, 0.008, -5.893], [-3.144, 3.211, -5.918], [-9.444, 0.007, -5.89], [-9.444, 3.212, -5.913], [-7.864, 2.55, -4.994], [-7.864, 0.584, -4.994], [-4.718, 2.55, -4.994], [-4.718, 0.584, -4.994], [-1.573, 2.55, -4.994], [-1.573, 0.584, -4.994], [-4.718, 0.012, -3.178], [-4.718, 3.217, -3.178], [-1.573, 0.012, -3.178], [-1.573, 3.217, -3.178], [-7.864, 0.012, -3.178], [-7.864, 3.217, -3.178], [-6.291, 2.55, -2.27], [-6.291, 0.584, -2.27], [-3.145, 2.55, -2.27], [-3.145, 0.584, -2.27], [-9.436, 2.55, -2.27], [-9.436, 0.584, -2.27], [-3.145, 0.012, -0.454], [-3.145, 3.217, -0.454], [-9.436, 0.012, -0.454], [-9.436, 3.217, -0.454], [-6.291, 0.012, -0.454], [-6.291, 3.217, -0.454], [-4.718, 2.55, 0.454], [-4.718, 0.584, 0.454], [-1.573, 2.55, 0.454], [-1.573, 0.584, 0.454], [-7.864, 2.55, 0.454], [-7.864, 0.584, 0.454], [-1.573, 0.012, 2.27], [-1.573, 3.217, 2.27], [-7.864, 0.012, 2.27], [-7.864, 3.217, 2.27], [-4.718, 0.012, 2.27], [-4.718, 3.217, 2.27], [-3.145, 2.55, 3.178], [-3.145, 0.584, 3.178], [-9.436, 2.55, 3.178], [-9.436, 0.584, 3.178], [-6.291, 2.55, 3.178], [-6.291, 0.584, 3.178], [-9.436, 0.012, 4.994], [-9.436, 3.217, 4.994], [-6.291, 0.012, 4.994], [-6.291, 3.217, 4.994], [-3.145, 0.012, 4.994], [-3.145, 3.217, 4.994], [-1.576, 2.55, 5.9], [-1.577, 0.585, 5.909], [-7.863, 2.552, 5.889], [-7.862, 0.591, 5.892], [-4.715, 2.555, 5.901], [-4.715, 0.59, 5.911], [-7.857, 5.109, 7.681], [-1.585, 5.099, 7.711], [-4.708, 5.117, 7.717], [-7.868, 3.218, 7.715], [-4.706, 3.222, 7.734], [-1.584, 3.205, 7.734], [-9.429, 0.573, 8.585], [-6.295, 0.609, 8.6], [-6.291, 2.569, 8.61], [-0.001, 2.533, 8.606], [-3.144, 0.578, 8.668], [-3.149, 2.544, 8.655], [-9.413, 5.059, 10.346], [-6.306, 5.161, 10.391], [-6.307, 3.286, 10.417], [-0.008, 3.174, 10.443], [-3.133, 5.103, 10.488], [-3.12, 3.206, 10.513], [-4.77, 0.716, 11.299], [-7.875, 0.636, 11.268], [-1.502, 0.449, 11.303], [-4.75, 2.786, 11.43], [-7.849, 2.665, 11.425], [-1.529, 2.426, 11.451], [-1.016, 4.669, 13.046], [-5.132, 0.944, 13.127], [-7.982, 0.517, 13.153], [-3.134, 2.912, 13.777], [-8.091, 3.293, 13.815], [-5.511, 3.798, 13.957], [-0.875, 1.904, 13.954], [-3.113, 0.305, 14.143], [-6.763, 1.294, 15.372], [-9.147, 5.112, 15.585], [-4.298, 2.246, 15.915], [-1.948, 3.622, 15.918], [-6.9, 3.806, 16.177], [-4.677, 4.856, 16.198], [-8.993, 2.564, 16.184], [-1.958, 1.084, 16.258], [-3.362, 3.501, 18.023], [-0.833, 4.789, 17.966], [-5.82, 2.045, 17.928], [-8.011, 0.788, 17.82], [-3.407, 0.924, 18.405], [-1.028, 2.236, 18.41], [-5.736, 4.622, 18.5], [-8.046, 3.328, 18.499], [-4.558, 2.776, 20.257], [-2.198, 4.132, 20.251], [-6.894, 1.432, 20.22], [-9.223, 5.324, 20.214], [-2.028, 1.604, 20.699], [-9.228, 2.772, 20.84], [-4.534, 5.376, 20.662], [-6.992, 3.943, 20.846]]}, "structure_relaxed_in_r2scan": {"lattice_angstrom": [[0.0, 5.098, 0.0], [-9.436, 0.0, 0.0], [-1.473, 2.071, 39.782]], "species": ["V", "V", "V", "V", "Ir", "Ir", "Ir", "Ir", "Ir", "Ir", "Ir", "Ir", "Ga", "V", "V", "V", "N", "N", "Ga", "N", "Ga", "N", "Al", "Al", "N", "N", "Al", "N", "Ga", "Ga", "N", "N", "Ga", "N", "N", "Al", "Al", "Al", "N", "N", "N", "N", "Ga", "Ga", "Ga", "Al", "N", "Al", "N", "Al", "N", "Ga", "N", "Ga", "N", "Ga", "N", "Al", "N", "Al", "N", "Al", "N", "Ga", "N", "Ga", "N", "Ga", "N", "Al", "N", "Al", "N", "Al", "N", "Ga", "N", "Ga", "N", "Ga", "N", "Al", "N", "Al", "N", "Al", "N", "Ga", "N", "Ga", "N", "Ga", "N", "Al", "N", "Al", "N", "Al", "N", "Ga", "N", "Ga", "N", "Ga", "N", "Al", "Al", "Al", "N", "N", "N", "N", "N", "Ga", "Ga", "N", "Ga", "Al", "Al", "N", "N", "Al", "N", "N", "N", "N", "Ga", "Ga", "Ga", "V", "V", "V", "V", "Ir", "Ir", "Ir", "Ir", "Ir", "Ir", "Ir", "Ir", "V", "V", "V", "V", "V", "V", "V", "V", "Ir", "Ir", "Ir", "Ir", "Ir", "Ir", "Ir", "Ir", "V", "V", "V", "V"], "cartesian_positions_angstrom": [[-1.687, 0.895, -17.361], [-8.718, 2.557, -17.261], [-4.332, 4.792, -17.226], [-6.535, 3.887, -17.189], [-3.9, 2.097, -17.069], [-1.674, 3.525, -17.03], [-8.778, 5.111, -16.708], [-6.436, 1.37, -16.437], [-2.884, 5.179, -15.116], [-4.948, 3.274, -15.062], [-0.793, 1.747, -15.036], [-7.782, 3.28, -14.932], [-0.751, 4.207, -14.691], [-5.164, 0.493, -14.394], [-7.9, 0.505, -14.16], [-3.084, 2.467, -13.662], [-3.514, 0.785, -13.196], [-9.244, 0.648, -12.963], [-6.255, 2.692, -13.083], [-6.384, 0.661, -12.987], [-9.126, 2.614, -12.974], [-3.126, 3.192, -11.627], [-3.193, 5.096, -11.486], [-0.003, 5.114, -11.233], [-6.286, 3.241, -11.257], [-9.411, 3.239, -11.233], [-6.308, 5.122, -11.242], [-1.637, 0.579, -10.484], [-1.635, 2.543, -10.528], [-4.643, 2.55, -10.516], [-4.693, 0.588, -10.442], [-7.871, 0.6, -10.339], [-7.834, 2.546, -10.338], [-1.593, 3.206, -8.681], [-4.692, 3.209, -8.669], [-1.603, 5.105, -8.65], [-4.701, 5.108, -8.632], [-7.865, 5.107, -8.555], [-7.857, 3.22, -8.555], [-0.03, 0.582, -7.715], [-3.146, 0.586, -7.712], [-6.27, 0.585, -7.703], [-3.142, 2.547, -7.728], [-0.029, 2.547, -7.724], [-6.257, 2.547, -7.714], [-6.284, 0.009, -5.892], [-6.283, 3.213, -5.9], [-3.145, 0.009, -5.901], [-3.144, 3.21, -5.91], [-9.445, 0.009, -5.898], [-9.443, 3.211, -5.906], [-7.864, 2.55, -4.994], [-7.864, 0.584, -4.994], [-4.718, 2.55, -4.994], [-4.718, 0.584, -4.994], [-1.573, 2.55, -4.994], [-1.573, 0.584, -4.994], [-4.718, 0.012, -3.178], [-4.718, 3.217, -3.178], [-1.573, 0.012, -3.178], [-1.573, 3.217, -3.178], [-7.864, 0.012, -3.178], [-7.864, 3.217, -3.178], [-6.291, 2.55, -2.27], [-6.291, 0.584, -2.27], [-3.145, 2.55, -2.27], [-3.145, 0.584, -2.27], [-9.436, 2.55, -2.27], [-9.436, 0.584, -2.27], [-3.145, 0.012, -0.454], [-3.145, 3.217, -0.454], [-9.436, 0.012, -0.454], [-9.436, 3.217, -0.454], [-6.291, 0.012, -0.454], [-6.291, 3.217, -0.454], [-4.718, 2.55, 0.454], [-4.718, 0.584, 0.454], [-1.573, 2.55, 0.454], [-1.573, 0.584, 0.454], [-7.864, 2.55, 0.454], [-7.864, 0.584, 0.454], [-1.573, 0.012, 2.27], [-1.573, 3.217, 2.27], [-7.864, 0.012, 2.27], [-7.864, 3.217, 2.27], [-4.718, 0.012, 2.27], [-4.718, 3.217, 2.27], [-3.145, 2.55, 3.178], [-3.145, 0.584, 3.178], [-9.436, 2.55, 3.178], [-9.436, 0.584, 3.178], [-6.291, 2.55, 3.178], [-6.291, 0.584, 3.178], [-9.436, 0.012, 4.994], [-9.436, 3.217, 4.994], [-6.291, 0.012, 4.994], [-6.291, 3.217, 4.994], [-3.145, 0.012, 4.994], [-3.145, 3.217, 4.994], [-1.578, 2.55, 5.91], [-1.577, 0.585, 5.9], [-7.863, 2.552, 5.897], [-7.862, 0.592, 5.88], [-4.715, 2.554, 5.912], [-4.715, 0.59, 5.902], [-7.855, 5.113, 7.684], [-1.587, 5.101, 7.718], [-4.709, 5.118, 7.723], [-7.865, 3.221, 7.705], [-4.708, 3.223, 7.73], [-1.591, 3.206, 7.729], [-9.428, 0.582, 8.568], [-6.294, 0.615, 8.589], [-6.292, 2.573, 8.628], [-0.001, 2.539, 8.611], [-3.146, 0.582, 8.657], [-3.155, 2.547, 8.677], [-9.402, 5.077, 10.346], [-6.305, 5.17, 10.397], [-6.309, 3.295, 10.414], [-0.011, 3.194, 10.413], [-3.141, 5.113, 10.495], [-3.14, 3.213, 10.513], [-4.77, 0.711, 11.298], [-7.866, 0.669, 11.257], [-1.5, 0.479, 11.274], [-4.773, 2.799, 11.476], [-7.869, 2.7, 11.434], [-1.52, 2.477, 11.465], [-1.04, 4.836, 13.041], [-5.122, 0.862, 13.141], [-7.954, 0.535, 13.135], [-3.103, 2.926, 13.759], [-8.132, 3.351, 13.807], [-5.482, 3.702, 14.01], [-0.876, 1.952, 13.954], [-3.137, 0.321, 14.194], [-6.751, 1.455, 15.349], [-9.094, 5.184, 15.609], [-4.25, 2.285, 15.95], [-1.916, 3.622, 15.9], [-6.912, 3.895, 16.172], [-4.741, 4.937, 16.244], [-8.997, 2.675, 16.21], [-1.908, 1.031, 16.323], [-3.301, 3.56, 18.038], [-0.775, 4.777, 17.985], [-5.772, 2.139, 17.937], [-7.955, 0.821, 17.804], [-3.372, 0.976, 18.406], [-0.972, 2.232, 18.43], [-5.721, 4.708, 18.509], [-7.998, 3.34, 18.512], [-4.531, 2.841, 20.254], [-2.151, 4.138, 20.266], [-6.852, 1.478, 20.267], [-9.173, 5.326, 20.23], [-1.97, 1.591, 20.698], [-9.208, 2.776, 20.848], [-4.446, 5.445, 20.653], [-6.922, 4.001, 20.842]]}}], "notes_on_the_results": {"notes": ["the search could add or remove atoms at the chemical potentials given, as if from a reservoir, and the interface energy includes what that gained; had the two crystals been their only source, with pure elements left over or the alloy's proportions shifted, the same cells would give 1.93 J/m², or less if those elements reacted in turn"]}, "run_times": ["structure search with the learned potential PET-MAD, 3 runs (160 to 221 atoms): 601 to 1,010 s each on 16 vCPUs (AMD EPYC, Intel Xeon).", "r²SCAN relaxation in our DFT code, 2 runs (160 to 161 atoms): 385 to 711 s each on 16 vCPUs (Intel Xeon).", "r²SCAN single point in our DFT code (160 atoms): 3,585 s on 16 vCPUs (Intel Xeon).", "r²SCAN single point in our DFT code (161 atoms): 344 s on 16 vCPUs (Intel Xeon)."]}